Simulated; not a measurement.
{"property": "XPS core-level shifts at a defect", "host": "zinc-blende ZnS", "formula": "ZnS", "space_group": "F-43m", "defect": "Sn on a site of Zn", "symbol": "Sn_Zn(+2)", "charge": 2, "series": ["Core-level shifts of Sn in zinc-blende ZnS", "Core-level shifts of the host's atoms around a guest on a site of Zn in zinc-blende ZnS"], "method": "Every value is calculated by DFT, and not measured, in the plane-wave PAW program VASP 6.6.1. The cell has 216 sites, on a lattice from r²SCAN in our DFT code, with one mean-value k-point, a cutoff of 320 eV, a finer grid for the density than usual and the PAW files S_GW, Sn_d and Zn. The start is the lowest state of this charge in an earlier search of many sites, shapes and spins, in r²SCAN and HSE06. Its relaxation is in the meta-GGA r²SCAN, as a closed shell. That state's bonds, charges and core levels are used to choose at most three atoms, within 5.5 Å of the defect. On that structure, r²SCAN, the screened hybrid HSE06 and the GGA PBEsol give each one's binding energy as the difference of two total energies (ΔSCF), without and with a whole core hole. Its electron leaves the cell, the valence electrons relax, and the atoms and the other core electrons are held. The hole has no spin, and there is no spin–orbit coupling. Such an energy holds a constant of the PAW file, so only its shift is given, from a reference in the same supercell. Our own code aligns each cell with the perfect one by its far atoms' core levels, and takes out the potential of a charged defect's images, as Kumagai and Oba's point charges (Phys. Rev. B 89, 195205) in the crystal's calculated static permittivity. Bader charges are from critic2, with the smooth valence density summed in the whole density's basins, so they can differ from all-electron ones. The warm-ups start from neutral atoms' density, which in a charged cell draws a harmless warning from VASP's mixer (BRMIX).", "definitions": "A positive shift is to a higher binding energy. It's that between two peaks of one sample, with one Fermi level, in the limit of few defects. A defect that moves the Fermi level also moves all the peaks together, which isn't counted. A charged defect's own potential is counted, with no screening by free carriers or by a nearby defect of the other sign. The initial-state part is from the Kohn–Sham core level in the ground state, and the screening part is the rest, which is negative where the electrons screen the hole better than at the reference. The final state is the one that an SCF with a closed shell reached, and there are no satellites, widths or intensities. Few atoms lie beside a dilute defect, so a shift doesn't show that its peak could be seen. A small v is a vacancy.", "lab_check": "This method missed its lab check, whose mark was a mean miss of 25%. On 36 shifts of a host's atom with one or two known bonds changed, r²SCAN's mean miss was 0.63 eV, or 56% of the measured shifts' mean size (59% in HSE06 and 52% in PBEsol). Of the 34 that were measured at 0.3 eV or more, it gave 33 the right sign and 1 almost no shift, but it gave the smaller shift of Si–H in silicon the wrong sign. All are lines of O, C, Si, Ge or As, so no metal's line was checked, and none was measured at a lone defect in a bulk crystal. They are of the same bond at a surface, at an interface or in a film, where its strain, screening and charge differ. Our shift was too large in 13 of the 14 where our defect was charged (mostly O–H), and too small in 15 of the 22 where it was neutral. On 6 shifts between two forms of a guest, mostly in heavily doped or implanted samples, r²SCAN's mean miss was 2.55 eV (89%), with every sign right. Most of that miss is from two shifts in SiO₂ between forms of opposite charge, which it made about 2.5 times too large.", "known_error": "In our tests in r²SCAN, a cell about twice as large moved 35 shifts at 16 charged defects by a mean 0.02 eV (1.5% of their mean size) and at most 0.08, and 12 shifts at 6 neutral ones by a mean 0.04 eV (6%) and at most 0.15, at a deep defect in silicon. A cutoff of 600 eV with harder PAW files for the light elements moved 20 shifts by a mean 0.01 eV (0.7%). Like atoms' core levels in the perfect cells differ by up to 0.04 eV, and mostly by under 0.01, so a shift of under 0.1 eV means little. Searching 47 defects again, with three times the random moves, found a state that was over 0.1 eV lower at 5 of their 154 stable charges (3%), all in oxides.", "notes": ["In our tests on a few gas molecules, the frozen core of this PAW file for S made S 2p shifts about 6% larger than all-electron ΔSCF's in PySCF."], "lines": [{"line": "Sn 3d", "atom": "Sn1", "which": "the defect's own Sn", "neighbours_in_r²SCAN": "4 S at 2.42 Å", "Bader_charge_in_r²SCAN_e": 1.55, "against": "the line of Sn_Zn(0) in the same crystal", "note": "With the hole the lowest empty level lies only 0.16 eV in PBEsol above the highest filled one, at this k-point. So some charge may have fallen towards that hole, or another final state may lie close by, and this shift is less sure.", "shift_eV": {"r²SCAN": 2.41, "HSE06": 2.4, "PBEsol": 2.2}, "agreement_between_methods": "The three methods agree on the sign. They span 0.21 eV, or 9% of their mean size.", "parts_in_r²SCAN_eV": {"initial_state": 2.56, "screening": -0.15}, "alignment_and_images_included_in_r²SCAN_eV": 0.57, "reference_sites_in_r²SCAN": [{"neighbours": "4 S at 2.69 Å", "Bader_charge_e": 1.05}]}, {"line": "S 2p", "atom": "S5", "which": "the S whose bonds the defect changes most, or one of several such, which is on or near a site of its own, 2.4 Å from the nearest part of the defect", "neighbours_in_r²SCAN": "1 Sn at 2.42 Å and 3 Zn at 2.44 Å", "Bader_charge_in_r²SCAN_e": -0.87, "against": "the line of S in the perfect crystal", "shift_eV": {"r²SCAN": 1.43, "HSE06": 1.51, "PBEsol": 1.31}, "agreement_between_methods": "The three methods agree on the sign. They span 0.20 eV, or 14% of their mean size.", "parts_in_r²SCAN_eV": {"initial_state": 1.61, "screening": -0.18}, "alignment_and_images_included_in_r²SCAN_eV": 0.61, "reference_sites_in_r²SCAN": [{"neighbours": "4 Zn at 2.33 Å", "Bader_charge_e": -0.94}]}, {"line": "Zn 2p", "atom": "Zn14", "which": "of the Zn at and around the defect, the one with the largest initial-state shift, which is on or near a site of its own, 3.9 Å from the nearest part of the defect", "neighbours_in_r²SCAN": "4 S at 2.30 to 2.44 Å", "Bader_charge_in_r²SCAN_e": 0.94, "against": "the line of Zn in the perfect crystal", "shift_eV": {"r²SCAN": 0.85, "HSE06": 0.87, "PBEsol": 0.81}, "agreement_between_methods": "The three methods agree on the sign. They span 0.06 eV, or 7% of their mean size.", "parts_in_r²SCAN_eV": {"initial_state": 0.87, "screening": -0.02}, "alignment_and_images_included_in_r²SCAN_eV": 0.6, "reference_sites_in_r²SCAN": [{"neighbours": "4 S at 2.33 Å", "Bader_charge_e": 0.94}]}], "structure_in_r²SCAN": {"shape": "One Sn lies on a 4-fold site of Zn, with 4 S at 2.42 Å.", "largest_force_eV_per_Å": 0.03, "triplet_above_the_closed_shell_at_this_structure_and_k_point_eV": 2.18, "nearest_and_most_shifted_atoms": {"columns": "atom, x, y and z (Å from the defect's middle), Bader charge (e), and initial-state shift (eV; S 2p, Sn 3d and Zn 2p) from its own site in the perfect crystal, or for one of the defect's own atoms from its reference", "rows": ["Sn1 0.000 0.000 0.000 +1.55 +2.56", "S2 1.398 1.397 1.395 -0.87 +1.61", "S3 -1.395 1.397 -1.398 -0.87 +1.61", "S4 1.398 -1.395 -1.397 -0.87 +1.61", "S5 -1.396 -1.397 1.397 -0.87 +1.61", "Zn6 -2.776 2.777 0.067 +0.94 +0.87", "Zn7 -0.068 2.778 2.776 +0.94 +0.87", "Zn8 -0.067 -2.776 -2.777 +0.94 +0.87", "Zn9 -2.777 0.069 2.777 +0.94 +0.87", "Zn10 -2.777 -2.777 -0.069 +0.94 +0.87", "Zn11 2.778 2.777 -0.069 +0.94 +0.87", "Zn12 -2.777 -0.068 -2.778 +0.94 +0.87", "Zn13 2.778 -0.069 2.777 +0.94 +0.87", "Zn14 0.069 -2.778 2.777 +0.94 +0.87", "Zn15 2.778 0.069 -2.778 +0.94 +0.87", "Zn16 2.779 -2.777 0.068 +0.94 +0.87"]}, "references": {"Sn_Zn(0)": "One Sn lies 0.36 Å from a 4-fold site of Zn, with 4 S at 2.69 Å."}, "primitive_cell_Å": ["2.6951 -2.6951 0.0000", "-2.6951 0.0000 -2.6951", "2.6951 2.6951 0.0000"], "supercell_matrix": [[-3, 0, 3], [-3, 0, -3], [-3, -6, -3]], "nearest_image_Å": 16.2}, "run_times": ["r²SCAN relaxation in VASP, with core levels and a triplet's single point, 2 runs (216 atoms): 1,338 to 2,032 s each on 16 vCPUs (AMD EPYC, Intel Xeon).", "r²SCAN relaxation of the perfect cell in VASP, with core levels (216 atoms): 794 s on 16 vCPUs (Intel Xeon).", "r²SCAN single point in VASP, and its Bader charges in critic2, 3 runs (216 atoms): 919 to 1,267 s each on 16 vCPUs (AMD EPYC, Intel Xeon).", "r²SCAN single points without a core hole and with each, in VASP, from a semilocal warm-up, 4 runs (216 atoms): 1,336 to 2,945 s each on 16 vCPUs (AMD EPYC).", "HSE06 single point without a core hole, in VASP, from a semilocal warm-up, 3 runs (216 atoms): 3,442 to 6,225 s each on 16 vCPUs (AMD EPYC, Intel Xeon).", "HSE06 single point with a core hole, in VASP, from a semilocal warm-up, 6 runs (216 atoms): 3,780 to 6,256 s each on 16 vCPUs (AMD EPYC, Intel Xeon).", "PBEsol single points without a core hole and with each, in VASP, from a semilocal warm-up, 4 runs (216 atoms): 876 to 2,527 s each on 16 vCPUs (AMD EPYC, Intel Xeon).", "PBEsol single point without a core hole, in VASP, from a semilocal warm-up (216 atoms): 475 s on 16 vCPUs (AMD EPYC)."]}